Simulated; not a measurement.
{"material": "amorphous SiO₂/largely crystalline HfO₂ with an oxide layer of 75% Lu and 25% P", "family": "dipole layers between amorphous silica and largely crystalline hafnia", "design": {"dopant": "Lu", "codopant": "P", "share": 25}, "added_cations_1e14_per_cm2": {"Lu": 5.44, "P": 1.81}, "method": "Learned potentials made this structure. NEP89 quenched the two films, and PET-MAD relaxed them, and then, with every mass set to 25 u, melted the middle of the stack at 5000 K, held it at 3200 K for 4.5 ps, cooled it to 1400 K in 9 ps and then to 100 K, and relaxed it. r²SCAN at 500 eV (PAW, Γ point, dipole correction) then relaxed it for up to 12 steps, towards 0.12 eV/Å. Atoms tagged 0 stayed where the potentials put them, and those tagged 2 moved as one body. The undoped stacks' and crystalline oxides' values were calculated beforehand in the DFT code, with the same PAW files. A threshold shift is the vacuum step of a blank, which is the same stack with a layer of HfO₂, less this stack's. In trials with P alone, no chain of bonds joined the silica to the hafnia in 3 of 16 cells. The shift of such a cell is that of two separate faces with the oxide between them, and not of a bonded gate stack.", "check_against_measurements": "This method missed its check: for six elements, differences between mean shifts were 0.32 V off, where 0.25 was allowed and predicting no change gives 0.44. That supports a large change's direction, and not its size. The other quantities are unchecked. No measured shift was compared for Lu. No measured shift was compared for P.", "limits": "There is no silicon channel, gate metal or fixed charge, and the layer was put at the interface by hand. The potentials have no explicit long-range electrostatics. PET-MAD's energies favour large dipoles more than r²SCAN's do, so it probably exaggerates differences between layers. The slab's free faces can set its gap. The melt's height is fixed by an assumed volume for each oxide, which the added thickness mostly repeats.", "note": "This is one small glass. Its step scatters from glass to glass by 0.6 to 1.2 V, depending on the layer, so only the mean of many is a prediction. A state's shares are as the DFT code divides it among the atoms, and another division would give other shares.", "zero_of_the_shifts": "The blank only adds HfO₂ to HfO₂, which should shift nothing, yet its vacuum step lies 0.26 ± 0.05 V from that of the stack with no layer, for an unknown cause. So the zero of these shifts is unsure by about that much, and those from the blank were mostly more negative than the measured ones.", "threshold_shift_of_all_cells_V": {"mean": -0.301, "standard_error": 0.088, "cells": 125, "mean_from_the_stack_with_no_layer": -0.046}, "r2SCAN": {"vacuum_step_hafnia_less_silica_eV": -0.345, "slab_gap_eV": 3.614, "highest_filled_state_shares": {"O": 0.9, "Si": 0.03, "Hf": 0.0, "P": 0.0, "Lu": 0.07}, "lowest_empty_state_shares": {"O": 0.51, "Si": 0.48, "Hf": 0.0, "P": 0.0, "Lu": 0.01}, "threshold_shift_V": -0.826, "largest_force_left_eV_per_angstrom": 0.075, "dopants": {"Lu": {"effective_coordination_number": 5.28, "oxygen_bond_angstrom": 2.218, "share_of_its_oxygens_on_Si": 0.38, "share_of_its_oxygens_on_Hf": 0.54}, "P": {"effective_coordination_number": 3.95, "oxygen_bond_angstrom": 1.538, "share_of_its_oxygens_on_Si": 0.12, "share_of_its_oxygens_on_Hf": 0.62}}, "Si_O_Si_bridges": 43, "oxygens_on_one_Si": 9, "O_O_bonds": 0}, "structure_from_the_learned_potentials": {"cell_angstrom": [10.5, 10.5, 29.0], "elements": "O O O O O Si Si O O O O O O O Si O O Si O O O Si Si Si Si O O Si O O O Si O Si O O O O O O O Si O O O Si O Si O O Si Si O O Si O Si O O Si Si O O O Si O Si O O Si O Si Hf Hf Hf Hf Hf O O O O Hf O O Hf O Hf Hf Hf O O O O Hf O Hf O O O O O O O O O O O O O O O Hf Hf O Hf O Hf O O O Hf O Hf O O O O Hf O Hf O Hf Hf Hf O O O O O O O O O Hf P Lu O P O O Lu O O Lu O O O Lu O Lu O O O Lu O O", "tags": "1110111100111110000111101000101100000110110110000100000100101100011000012121212121222121221112221112222122112112122122121111221111112122122122111111111111111111111111", "positions_angstrom": [[1.297, 1.744, 14.23], [2.197, 7.278, 10.155], [2.136, 4.652, 9.87], [6.349, 4.383, 5.579], [6.971, 8.889, 9.191], [2.705, 5.858, 10.8], [0.558, 5.68, 12.838], [4.28, 5.766, 10.678], [3.03, 7.819, 5.932], [0.044, 4.913, 8.31], [9.96, 9.884, 10.224], [8.247, 3.054, 11.923], [7.322, 9.831, 11.771], [6.578, 4.92, 11.295], [2.73, 9.991, 11.948], [4.617, 9.996, 6.1], [5.6, 1.878, 5.586], [1.66, 4.864, 8.366], [2.139, 3.711, 7.334], [2.136, 5.611, 12.303], [5.982, 7.59, 11.292], [6.817, 3.322, 11.247], [2.468, 8.608, 9.252], [7.954, 4.515, 5.844], [5.838, 6.159, 10.563], [3.749, 8.804, 8.28], [10.024, 2.492, 7.265], [2.183, 3.877, 5.713], [6.653, 2.87, 9.682], [4.959, 3.397, 7.659], [1.247, 0.026, 12.238], [9.689, 3.424, 11.303], [3.728, 3.622, 5.283], [8.817, 10.15, 5.98], [9.662, 0.844, 5.248], [1.021, 2.878, 5.118], [1.15, 9.013, 8.278], [5.806, 2.378, 12.106], [6.346, 6.362, 9.022], [2.187, 6.271, 7.771], [10.145, 4.919, 11.721], [4.262, 2.042, 11.682], [5.723, 0.973, 8.058], [8.59, 7.699, 10.964], [2.755, 9.704, 10.382], [6.803, 7.678, 8.13], [1.872, 5.429, 5.304], [10.202, 9.527, 8.762], [5.679, 7.827, 6.962], [3.935, 0.518, 12.231], [5.149, 3.364, 6.031], [10.038, 2.383, 5.637], [9.385, 9.998, 7.481], [8.171, 4.303, 7.459], [5.798, 0.552, 6.476], [4.217, 2.113, 10.025], [9.48, 3.697, 8.207], [8.848, 3.365, 5.097], [0.304, 2.434, 11.893], [4.233, 8.568, 6.766], [7.244, 8.546, 10.814], [9.425, 3.182, 9.719], [7.244, 10.468, 6.096], [8.555, 5.945, 5.327], [9.135, 7.288, 6.046], [3.33, 3.033, 12.498], [5.356, 2.342, 8.862], [8.223, 7.359, 7.405], [0.26, 7.228, 6.224], [1.817, 6.752, 6.26], [8.934, 8.699, 5.245], [0.395, 1.227, 12.97], [0.97, 1.422, 23.466], [2.559, 9.736, 18.697], [3.565, 3.173, 22.382], [2.805, 3.152, 18.226], [8.813, 6.673, 22.358], [9.516, 4.581, 17.964], [2.449, 4.921, 22.086], [6.929, 1.709, 19.515], [7.694, 4.924, 22.074], [9.792, 4.899, 15.934], [4.936, 3.177, 23.855], [7.378, 10.167, 23.892], [6.23, 1.421, 23.478], [8.779, 10.056, 20.206], [3.566, 6.674, 22.379], [4.967, 1.419, 19.762], [8.811, 10.172, 22.357], [2.122, 3.17, 23.903], [9.617, 2.773, 15.842], [3.467, 8.047, 17.974], [3.35, 9.582, 15.127], [6.23, 4.922, 23.475], [10.18, 3.172, 23.833], [0.975, 4.92, 23.468], [9.086, 3.43, 20.274], [8.962, 8.8, 17.981], [0.626, 4.762, 14.246], [4.975, 1.429, 21.896], [4.976, 8.423, 21.895], [7.379, 6.673, 23.889], [2.121, 6.673, 23.895], [0.881, 10.025, 19.869], [7.695, 8.422, 22.071], [10.222, 1.426, 21.877], [3.785, 10.332, 20.189], [6.124, 9.966, 18.144], [10.223, 8.426, 21.878], [6.642, 4.705, 18.033], [2.369, 4.974, 17.43], [6.232, 8.42, 23.473], [6.205, 5.445, 16.258], [7.378, 3.174, 23.891], [0.974, 8.424, 23.466], [1.151, 3.448, 19.598], [3.564, 10.176, 22.378], [4.934, 10.176, 23.85], [3.673, 0.131, 17.311], [2.12, 10.173, 23.899], [5.031, 9.185, 16.631], [0.932, 6.861, 19.096], [7.987, 0.053, 18.419], [9.362, 1.62, 18.461], [10.181, 6.674, 23.833], [4.934, 6.674, 23.855], [1.168, 9.131, 17.226], [1.936, 6.926, 17.243], [8.506, 8.744, 14.245], [10.4, 5.087, 19.748], [5.818, 0.008, 15.35], [7.881, 3.304, 18.666], [8.812, 3.173, 22.358], [0.276, 1.568, 19.787], [2.447, 1.425, 22.083], [10.223, 4.921, 21.88], [0.064, 6.689, 16.35], [2.45, 8.426, 22.085], [4.973, 4.927, 21.895], [5.65, 7.322, 16.242], [10.178, 10.178, 23.832], [7.694, 1.422, 22.08], [3.671, 2.916, 20.156], [10.022, 8.414, 19.686], [2.379, 8.604, 14.443], [5.215, 2.068, 16.008], [8.015, 5.354, 15.443], [8.415, 1.839, 15.809], [4.73, 2.466, 18.013], [0.156, 7.172, 13.089], [7.378, 10.435, 13.766], [9.119, 6.655, 20.236], [2.98, 2.476, 16.072], [2.551, 3.606, 14.289], [1.709, 1.363, 18.245], [7.548, 1.982, 14.577], [7.37, 2.202, 16.945], [9.75, 8.66, 15.904], [9.505, 0.514, 13.272], [1.874, 0.586, 16.029], [1.001, 9.292, 14.612], [2.807, 8.624, 12.92], [8.8, 0.368, 16.173], [9.672, 8.878, 12.332], [2.49, 7.246, 15.118], [5.043, 4.131, 15.362]]}, "structure_after_r2SCAN": {"cell_angstrom": [10.5, 10.5, 29.0], "elements": "O O O O O Si Si O O O O O O O Si O O Si O O O Si Si Si Si O O Si O O O Si O Si O O O O O O O Si O O O Si O Si O O Si Si O O Si O Si O O Si Si O O O Si O Si O O Si O Si Hf Hf Hf Hf Hf O O O O Hf O O Hf O Hf Hf Hf O O O O Hf O Hf O O O O O O O O O O O O O O O Hf Hf O Hf O Hf O O O Hf O Hf O O O O Hf O Hf O Hf Hf Hf O O O O O O O O O Hf P Lu O P O O Lu O O Lu O O O Lu O Lu O O O Lu O O", "tags": "1110111100111110000111101000101100000110110110000100000100101100011000012121212121222121221112221112222122112112122122121111221111112122122122111111111111111111111111", "positions_angstrom": [[1.173, 2.136, 14.132], [2.217, 7.345, 10.147], [2.111, 4.694, 9.88], [6.349, 4.383, 5.579], [6.928, 8.934, 9.134], [2.69, 5.918, 10.774], [0.466, 5.972, 12.709], [4.258, 5.765, 10.668], [3.03, 7.819, 5.932], [0.044, 4.913, 8.31], [9.953, 9.922, 10.209], [8.258, 3.271, 11.906], [7.067, 10.093, 11.62], [6.557, 5.052, 11.311], [2.702, 10.222, 11.859], [4.617, 9.996, 6.1], [5.6, 1.878, 5.586], [1.66, 4.864, 8.366], [2.139, 3.711, 7.334], [2.078, 5.744, 12.277], [5.809, 7.731, 11.211], [6.821, 3.462, 11.228], [2.472, 8.669, 9.252], [7.954, 4.515, 5.844], [5.788, 6.255, 10.557], [3.749, 8.804, 8.28], [10.024, 2.492, 7.265], [2.183, 3.877, 5.713], [6.659, 2.958, 9.676], [4.959, 3.397, 7.659], [1.292, 0.417, 12.112], [9.668, 3.68, 11.246], [3.728, 3.622, 5.283], [8.817, 10.15, 5.98], [9.662, 0.844, 5.248], [1.021, 2.878, 5.118], [1.15, 9.013, 8.278], [5.838, 2.482, 12.09], [6.332, 6.387, 9.026], [2.187, 6.271, 7.771], [10.062, 5.217, 11.572], [4.282, 2.177, 11.652], [5.723, 0.973, 8.058], [8.398, 7.897, 11.095], [2.709, 9.831, 10.316], [6.803, 7.678, 8.13], [1.872, 5.429, 5.304], [10.202, 9.527, 8.762], [5.679, 7.827, 6.962], [3.977, 0.65, 12.148], [5.149, 3.364, 6.031], [10.038, 2.383, 5.637], [9.385, 9.998, 7.481], [8.171, 4.303, 7.459], [5.798, 0.552, 6.476], [4.229, 2.212, 10.002], [9.48, 3.697, 8.207], [8.848, 3.365, 5.097], [0.371, 2.805, 11.812], [4.233, 8.568, 6.766], [7.072, 8.724, 10.795], [9.383, 3.232, 9.715], [7.244, 10.468, 6.096], [8.555, 5.945, 5.327], [9.135, 7.288, 6.046], [3.356, 3.185, 12.443], [5.384, 2.366, 8.857], [8.223, 7.359, 7.405], [0.26, 7.228, 6.224], [1.817, 6.752, 6.26], [8.934, 8.699, 5.245], [0.376, 1.555, 12.842], [0.838, 2.244, 23.326], [2.546, 10.42, 18.565], [3.433, 3.994, 22.241], [2.601, 3.825, 18.138], [8.681, 7.494, 22.217], [9.376, 5.283, 17.791], [2.316, 5.742, 21.945], [6.797, 2.376, 19.305], [7.561, 5.745, 21.933], [9.648, 5.538, 15.76], [4.803, 3.998, 23.714], [7.246, 10.988, 23.751], [6.098, 2.242, 23.337], [8.81, 10.923, 20.047], [3.434, 7.496, 22.238], [4.851, 2.262, 19.682], [8.679, 10.994, 22.216], [1.99, 3.991, 23.762], [9.413, 3.43, 15.768], [3.375, 8.7, 17.846], [3.15, 10.068, 14.999], [6.098, 5.744, 23.334], [10.048, 3.993, 23.692], [0.842, 5.741, 23.328], [8.755, 4.326, 20.118], [8.878, 9.503, 17.901], [0.489, 5.162, 14.154], [4.843, 2.25, 21.755], [4.843, 9.244, 21.754], [7.247, 7.494, 23.748], [1.988, 7.494, 23.754], [0.89, 10.655, 19.773], [7.562, 9.243, 21.93], [10.09, 2.247, 21.736], [3.728, 11.138, 20.023], [6.126, 10.449, 17.848], [10.091, 9.248, 21.738], [6.507, 5.249, 17.607], [2.175, 5.635, 17.377], [6.099, 9.241, 23.332], [6.037, 5.964, 15.856], [7.246, 3.995, 23.75], [0.842, 9.245, 23.325], [0.911, 4.072, 19.487], [3.431, 10.997, 22.237], [4.802, 10.997, 23.709], [3.645, 0.769, 17.091], [1.987, 10.994, 23.758], [4.935, 9.709, 16.431], [0.799, 7.558, 19.003], [7.87, 0.762, 18.236], [9.265, 2.371, 18.317], [10.049, 7.495, 23.692], [4.802, 7.495, 23.714], [1.08, 9.785, 17.12], [1.797, 7.572, 17.17], [8.33, 9.256, 14.181], [10.211, 5.786, 19.607], [5.671, 0.538, 15.119], [7.802, 3.976, 18.414], [8.679, 3.995, 22.218], [0.147, 2.125, 19.658], [2.315, 2.246, 21.942], [10.09, 5.742, 21.74], [-0.069, 7.317, 16.231], [2.317, 9.248, 21.944], [4.841, 5.748, 21.755], [5.446, 7.826, 15.961], [10.046, 11.0, 23.691], [7.562, 2.243, 21.939], [3.527, 3.751, 20.038], [9.948, 9.132, 19.57], [2.23, 9.018, 14.357], [4.988, 2.542, 15.952], [7.899, 5.948, 15.147], [8.31, 2.392, 15.662], [4.53, 3.158, 17.9], [0.151, 7.488, 12.882], [7.226, 10.951, 13.541], [8.991, 7.425, 20.103], [2.752, 3.091, 15.995], [2.507, 4.056, 14.103], [1.618, 1.967, 18.151], [7.528, 2.464, 14.388], [7.211, 2.63, 16.786], [9.601, 9.274, 15.837], [9.452, 0.867, 13.024], [1.743, 1.141, 15.942], [0.82, 9.641, 14.436], [2.705, 8.898, 12.859], [8.828, 0.977, 16.058], [9.538, 9.16, 12.324], [2.385, 7.697, 15.084], [4.837, 4.569, 15.067]]}, "run_times": ["melt and quench of 2 cells with the learned potential PET-MAD, 64 runs (166 atoms): 4,031 to 7,036 s each on 4 vCPUs (AMD EPYC).", "r²SCAN relaxation, 126 runs (166 atoms): 109 to 1,159 s each on 16 vCPUs (AMD EPYC, Intel Xeon).", "HSE06 single point, 4 runs (166 atoms): 487 to 1,197 s each on 16 vCPUs (AMD EPYC, Intel Xeon)."]}